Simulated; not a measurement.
{"formula": "LaAuO", "space_group": "R-3m", "property": "elastic stiffness", "method": {"name": "r²SCAN, from the stresses under strains of about 1% with the atoms relaxed, at 0 K", "program": "dft", "known_error": "In our tests of r²SCAN on semiconductors and insulators without moments, the bulk modulus was typically 6% from the measured one (167 crystals), and the shear modulus 4%, mostly too high (57)."}, "notes": ["The constants are the independent ones, in Voigt's notation, with x along a and y in the plane of a and b.", "The first three moduli are a polycrystal's, as Hill's means of Reuss's and Voigt's bounds, and they give the sound speeds and the Debye temperature. The hydrostatic bulk modulus is a single crystal's, in the limit of zero pressure. The minimum conductivity is Cahill's estimate of what vibrations alone would carry in the same solid fully disordered, at high temperature, and isn't the crystal's.", "An elastically stable crystal can still have unstable vibrations.", "The values leave out spin–orbit coupling."], "caution": "The crystal's structure or ground state is in some doubt; see the notes after the results.", "values": {"bulk_modulus_GPa": 85.9, "shear_modulus_GPa": 31.9, "young_modulus_GPa": 85.1, "poisson_ratio": 0.33, "elastically_stable": true, "elastic_constants_GPa": {"C11": 130, "C12": 71.6, "C13": 69.8, "C33": 99.6, "C44": 49.8, "C14": 14.4}, "density_g_per_cm3": 9.16, "hydrostatic_bulk_modulus_GPa": 85.0, "bulk_modulus_bounds_GPa": [85.0, 86.8], "shear_modulus_bounds_GPa": [28.1, 35.6], "universal_anisotropy_index": 1.3, "bulk_over_shear_modulus": 2.7, "young_moduli_along_x_y_z_GPa": [67.3, 67.3, 51.2], "linear_compressibilities_along_x_y_z_per_TPa": [2.89, 2.89, 5.99], "longitudinal_sound_speed_km_per_s": 3.74, "transverse_sound_speed_km_per_s": 1.87, "mean_sound_speed_km_per_s": 2.09, "debye_temperature_K": 225, "minimum_lattice_thermal_conductivity_W_per_m_K": 0.54}, "structure": {"cell": {"a": 4.087, "c": 26.454}, "sites": [["La", "6c", 0, 0, 0.1095], ["Au", "6c", 0, 0, 0.3613], ["O", "6c", 0, 0, 0.2001]], "relaxed_in": "r²SCAN", "starting_structure": "a calculated one from the Alexandria database"}, "ground_state": {"method": "r²SCAN", "program": "dft", "energy_above_hull_meV_per_atom": 70, "magnetic_order": "none"}, "notes_on_the_results": {"notes": ["The remaining notes are on the crystal's structure and ground state.", "The crystal lies 70 meV per atom above another structure of this formula, one from Alexandria in space group P4/nmm.", "In our tests on compounds of Rh, Ir, Pd, Pt or Au with oxygen or a halogen, so narrow a gap in r²SCAN was typically 45 to 65% narrower than HSE06's, which may itself be too wide."]}, "run_times": {"this_property": ["r²SCAN relaxation in a fixed cell for the elastic constants, 4 runs (6 atoms, 400 k-points, 4 steps): 9 to 24 s each on 16 vCPUs, summing to 57 s."]}}